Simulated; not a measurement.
{"material": "amorphous Al₀.₆La₀.₄O₁.₅ on GaN", "family": "amorphous insulators on GaN and silicon carbide", "design": {"channel": "GaN", "host": "Al", "guest": "La", "share": 0.4, "nitrogen": 0}, "what": "one cell of amorphous Al₀.₆La₀.₄O₁.₅", "formula": "Al25La17O63", "method": "Quenched from the melt with the learned potential PET-MAD, which also gave the vibrations, and relaxed with its cell in r²SCAN (our DFT code). The gap with vibrations is from one snapshot, so its difference from the gap at rest is noisy. A gap is at Γ. It passes over one filled level for every 20 anions, and up to as many empty ones that are spread over fewer than ten atoms. The optical permittivity is from r²SCAN in VASP.", "check_against_measurements": {"summary": "Barriers for holes were compared with 18 photoemission values from three groups, mostly of simple oxides on GaN. A change of insulator within one group's values was 0.63 eV off, against 1.03 eV for predicting no change, but among the metal oxides alone it was hardly better than predicting no change. Barriers for electrons failed the same check (1.6 eV off, no better than no change), and oxynitrides, the interface's own dipole and the other properties are unchecked.", "properties": {"barrier for holes": {"bar": "missed, with an error in a change of 0.63 eV, where 0.5 was allowed and predicting no change gives 1.03", "least_change_taken_as_resolved": "0.65 eV"}}, "failed": {"barrier for electrons": "an error in a change of 1.63 eV, against a bar of 0.50 and 1.60 for predicting no change"}}, "known_limit": "Against 12 measured cases on GaN and SiC, ten of this method's conduction edges were within about 0.8 eV, as often high as low. MgO's was about 3 eV too low, and that of an oxide of Al and Ti 1.5 eV too high. So a change in the barrier for electrons between insulators was no better than predicting none.", "caveats": ["By our own rule, a cell is partly crystallised if its cations' strongest Bragg peak is over half a perfect crystal's. Glassy ones have 0.15 to 0.4 of it, and some lie between.", "The hybrid's gaps of these glasses can miss those of real films by about 2 eV either way. Silica's is 9.9 eV against a measured 8.9 (Afanas'ev and Stesmans, 2000), and MgO's barriers on GaN are 2.3 eV for holes and 0.1 for electrons, against a measured 1.2 and 2.8 (Supardan and colleagues, 2019)."], "quench_ps": 13.8, "partly_crystallised": false, "density_g_cm3": 4.427, "optical_permittivity_zz": 3.256, "gap_ev": {"r2scan": 4.147, "hse06": 5.227, "dielectric_dependent_pbe0": 6.494, "dielectric_dependent_pbe0_with_vibrations": 6.252}, "cations": {"Al": {"anions_around": 4.04, "median_bond_angstrom": 1.766}, "La": {"anions_around": 6.706, "median_bond_angstrom": 2.519}}, "largest_force_left_ev_angstrom": 0.021, "structure_from_learned_potential": {"lattice_angstrom": [[11.494, 0.0, 0.0], [0.0, 11.494, 0.0], [0.0, 0.0, 11.494]], "sites_fractional": [["O", 0.7636, 0.1242, 0.1114], ["La", 0.0395, 0.9985, 0.2221], ["O", 0.217, 0.1978, 0.5085], ["O", 0.2101, 0.0225, 0.6659], ["O", 0.2039, 0.145, 0.1493], ["O", 0.9828, 0.1749, 0.0742], ["Al", 0.8159, 0.5455, 0.9999], ["Al", 0.5627, 0.5602, 0.0014], ["Al", 0.6281, 0.078, 0.5259], ["Al", 0.2089, 0.9558, 0.9389], ["Al", 0.1649, 0.8833, 0.7049], ["Al", 0.8448, 0.2031, 0.4358], ["Al", 0.166, 0.3419, 0.5004], ["O", 0.0793, 0.3493, 0.6313], ["O", 0.3138, 0.7567, 0.2399], ["O", 0.5869, 0.0674, 0.903], ["Al", 0.9855, 0.7343, 0.5944], ["O", 0.5427, 0.6561, 0.887], ["O", 0.6876, 0.832, 0.1201], ["La", 0.1113, 0.6841, 0.1168], ["O", 0.2904, 0.4054, 0.7849], ["O", 0.1975, 0.8944, 0.0815], ["La", 0.6499, 0.2647, 0.993], ["Al", 0.6995, 0.6986, 0.1909], ["O", 0.7119, 0.1335, 0.4148], ["O", 0.8962, 0.1743, 0.5772], ["O", 0.4114, 0.2088, 0.3017], ["O", 0.0892, 0.3818, 0.3744], ["O", 0.3965, 0.0055, 0.2112], ["La", 0.222, 0.2192, 0.7434], ["La", 0.336, 0.4133, 0.9809], ["Al", 0.8935, 0.5558, 0.7665], ["O", 0.4241, 0.1987, 0.0392], ["La", 0.8707, 0.3085, 0.1923], ["O", 0.6745, 0.2126, 0.7404], ["O", 0.0355, 0.7922, 0.2809], ["O", 0.0451, 0.8713, 0.6068], ["O", 0.3623, 0.9758, 0.9231], ["Al", 0.3543, 0.1501, 0.1712], ["O", 0.2805, 0.4378, 0.5302], ["La", 0.1832, 0.5462, 0.7187], ["O", 0.4979, 0.8338, 0.6977], ["La", 0.6143, 0.5639, 0.7235], ["Al", 0.441, 0.6923, 0.1829], ["O", 0.7756, 0.5885, 0.8565], ["La", 0.0619, 0.0588, 0.5167], ["O", 0.8319, 0.4793, 0.6498], ["Al", 0.8754, 0.0834, 0.0127], ["O", 0.8272, 0.3937, 0.0065], ["O", 0.1779, 0.5532, 0.9631], ["Al", 0.5313, 0.2446, 0.6898], ["O", 0.423, 0.1999, 0.793], ["O", 0.5208, 0.3905, 0.6482], ["La", 0.9042, 0.8152, 0.901], ["O", 0.8175, 0.6601, 0.2767], ["O", 0.6909, 0.5889, 0.0813], ["O", 0.8336, 0.1237, 0.8704], ["O", 0.8879, 0.727, 0.4823], ["O", 0.564, 0.9506, 0.4614], ["O", 0.0436, 0.4352, 0.1325], ["Al", 0.7076, 0.0554, 0.7954], ["O", 0.9917, 0.4632, 0.8368], ["O", 0.5635, 0.6911, 0.2807], ["O", 0.0794, 0.6204, 0.5463], ["O", 0.631, 0.7185, 0.5449], ["O", 0.1438, 0.3176, 0.9503], ["Al", 0.533, 0.6727, 0.4345], ["Al", 0.3351, 0.8838, 0.1482], ["Al", 0.0634, 0.448, 0.9758], ["La", 0.4854, 0.391, 0.2749], ["O", 0.1579, 0.0965, 0.9104], ["O", 0.2905, 0.3923, 0.1888], ["Al", 0.1258, 0.1888, 0.0268], ["La", 0.1997, 0.7425, 0.4129], ["O", 0.8427, 0.9194, 0.315], ["Al", 0.8919, 0.7784, 0.3387], ["O", 0.249, 0.7643, 0.6623], ["Al", 0.4201, 0.4728, 0.5675], ["O", 0.9393, 0.9488, 0.0424], ["O", 0.1853, 0.9623, 0.3861], ["O", 0.6428, 0.3348, 0.1767], ["Al", 0.4387, 0.1069, 0.9131], ["La", 0.6788, 0.9914, 0.2473], ["O", 0.5485, 0.4284, 0.9285], ["Al", 0.1555, 0.4373, 0.2457], ["O", 0.5015, 0.5219, 0.4445], ["O", 0.9531, 0.1453, 0.3419], ["O", 0.4536, 0.5582, 0.1115], ["O", 0.4446, 0.8019, 0.0782], ["O", 0.1584, 0.5863, 0.2811], ["O", 0.5067, 0.1609, 0.5638], ["La", 0.5551, 0.8533, 0.918], ["O", 0.9557, 0.6889, 0.7353], ["O", 0.1251, 0.8628, 0.8508], ["O", 0.9346, 0.6396, 0.02], ["Al", 0.6024, 0.8653, 0.5888], ["La", 0.8855, 0.2885, 0.7327], ["Al", 0.3943, 0.7434, 0.6322], ["O", 0.4039, 0.7481, 0.4774], ["O", 0.8303, 0.3492, 0.3925], ["O", 0.7414, 0.9055, 0.8442], ["La", 0.9229, 0.5118, 0.452], ["O", 0.6798, 0.9937, 0.6459], ["O", 0.4133, 0.595, 0.6632], ["La", 0.3634, 0.0635, 0.4344]]}, "structure_after_r2scan": {"lattice_angstrom": [[11.579, -0.129, 0.259], [-0.129, 11.7, 0.069], [0.259, 0.069, 11.205]], "sites_fractional": [["O", 0.7578, 0.1196, 0.1098], ["La", 0.0394, 0.9974, 0.2207], ["O", 0.2138, 0.196, 0.5178], ["O", 0.2263, 0.0114, 0.6571], ["O", 0.1981, 0.1479, 0.1489], ["O", 0.9785, 0.1742, 0.073], ["Al", 0.818, 0.5288, 0.0084], ["Al", 0.5742, 0.5647, 0.9953], ["Al", 0.6281, 0.0844, 0.5153], ["Al", 0.2079, 0.9592, 0.9392], ["Al", 0.1739, 0.8753, 0.7047], ["Al", 0.8558, 0.1966, 0.4438], ["Al", 0.1722, 0.3398, 0.5033], ["O", 0.0887, 0.3486, 0.6428], ["O", 0.3103, 0.7529, 0.2304], ["O", 0.5836, 0.0715, 0.9026], ["Al", 0.9824, 0.7324, 0.606], ["O", 0.5646, 0.6654, 0.8805], ["O", 0.7178, 0.8125, 0.1048], ["La", 0.1101, 0.6888, 0.1087], ["O", 0.2991, 0.4053, 0.7761], ["O", 0.1992, 0.8974, 0.0863], ["La", 0.6442, 0.2651, 0.9932], ["Al", 0.7075, 0.6877, 0.1914], ["O", 0.7244, 0.1338, 0.4046], ["O", 0.8994, 0.1676, 0.5883], ["O", 0.3914, 0.2155, 0.3071], ["O", 0.0953, 0.3814, 0.382], ["O", 0.3867, 0.0115, 0.2184], ["La", 0.2289, 0.2186, 0.7417], ["La", 0.3418, 0.4176, 0.9759], ["Al", 0.895, 0.5574, 0.7729], ["O", 0.4209, 0.2031, 0.0407], ["La", 0.8548, 0.2939, 0.1981], ["O", 0.6762, 0.2172, 0.7369], ["O", 0.0298, 0.7956, 0.2763], ["O", 0.0557, 0.8625, 0.6079], ["O", 0.3604, 0.9829, 0.9229], ["Al", 0.3457, 0.1517, 0.1756], ["O", 0.2936, 0.43, 0.521], ["La", 0.1825, 0.5404, 0.7224], ["O", 0.4831, 0.8424, 0.6854], ["La", 0.6272, 0.563, 0.7129], ["Al", 0.4463, 0.7028, 0.1763], ["O", 0.7709, 0.5664, 0.8656], ["La", 0.0619, 0.0519, 0.528], ["O", 0.8398, 0.4857, 0.6496], ["Al", 0.8741, 0.0857, 0.0075], ["O", 0.8248, 0.3798, 0.0106], ["O", 0.1802, 0.55, 0.9611], ["Al", 0.5379, 0.2498, 0.6852], ["O", 0.4265, 0.2048, 0.7924], ["O", 0.5298, 0.3945, 0.6463], ["La", 0.8634, 0.8076, 0.9312], ["O", 0.8154, 0.6548, 0.2872], ["O", 0.6922, 0.5732, 0.0914], ["O", 0.8318, 0.128, 0.8648], ["O", 0.8927, 0.7271, 0.4895], ["O", 0.5618, 0.9597, 0.4505], ["O", 0.0368, 0.4238, 0.1374], ["Al", 0.7068, 0.0624, 0.7901], ["O", 0.9934, 0.4684, 0.8418], ["O", 0.5668, 0.701, 0.274], ["O", 0.0734, 0.6179, 0.5576], ["O", 0.6263, 0.7304, 0.5372], ["O", 0.1453, 0.3183, 0.9463], ["Al", 0.5331, 0.6746, 0.4297], ["Al", 0.3353, 0.8894, 0.151], ["Al", 0.0657, 0.4443, 0.9797], ["La", 0.4732, 0.3928, 0.2793], ["O", 0.1571, 0.0969, 0.9101], ["O", 0.286, 0.4075, 0.1853], ["Al", 0.123, 0.1915, 0.0263], ["La", 0.1921, 0.7477, 0.4128], ["O", 0.8321, 0.9104, 0.3175], ["Al", 0.8875, 0.7763, 0.3431], ["O", 0.2475, 0.7523, 0.6601], ["Al", 0.4248, 0.4728, 0.5727], ["O", 0.9351, 0.9538, 0.0367], ["O", 0.1818, 0.9595, 0.3867], ["O", 0.6319, 0.3268, 0.1831], ["Al", 0.4382, 0.1118, 0.9142], ["La", 0.6775, 0.9734, 0.2391], ["O", 0.5526, 0.4333, 0.9264], ["Al", 0.1485, 0.441, 0.2451], ["O", 0.5097, 0.5256, 0.4437], ["O", 0.9638, 0.1337, 0.3516], ["O", 0.4556, 0.5739, 0.1008], ["O", 0.4617, 0.8262, 0.0861], ["O", 0.13, 0.5877, 0.2834], ["O", 0.5113, 0.1687, 0.557], ["La", 0.5388, 0.8604, 0.8933], ["O", 0.9381, 0.6982, 0.7512], ["O", 0.1376, 0.8582, 0.8558], ["O", 0.932, 0.627, 0.0293], ["Al", 0.597, 0.8738, 0.5789], ["La", 0.8876, 0.2961, 0.7329], ["Al", 0.3925, 0.7379, 0.6256], ["O", 0.4006, 0.7423, 0.4672], ["O", 0.8469, 0.3425, 0.4033], ["O", 0.7317, 0.9138, 0.8404], ["La", 0.935, 0.5167, 0.4385], ["O", 0.671, 1.0, 0.6397], ["O", 0.42, 0.5958, 0.6645], ["La", 0.3582, 0.063, 0.444]]}, "run_times": ["r²SCAN and HSE06 on the channel's crystal in our DFT code (4 atoms): 11 s on 16 vCPUs (Intel Xeon).", "melt, quench and vibrations of the glass with PET-MAD, 6 runs (105 atoms): 1,071 to 1,302 s each on 4 vCPUs (Intel Xeon).", "r²SCAN relaxation of the glass in our DFT code, 6 runs (105 atoms): 210 to 512 s each on 16 vCPUs (AMD EPYC, Intel Xeon).", "levels of the glass in our DFT code, once with HSE06 and twice with dielectric-dependent PBE0, 6 runs (105 atoms): 208 to 375 s each on 16 vCPUs (AMD EPYC).", "melt and quench of the insulator on the channel with PET-MAD, 10 runs (292 atoms): 674 to 2,848 s each on 16 vCPUs (AMD EPYC, Intel Xeon).", "r²SCAN relaxation of the stack in our DFT code, 10 runs (382 atoms): 507 to 1,416 s each on 16 vCPUs (AMD EPYC, Intel Xeon)."]}